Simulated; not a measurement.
{"formula": "ReB4", "space_group": "P6_3/mmc", "property": "the elastic constants, and the bulk, shear and Young's moduli", "method": {"name": "small strains, starting from the crystal as relaxed in r²SCAN+D4", "program": "our DFT code", "run_in": "r²SCAN+D4", "as_run": ["Our DFT code strained the relaxed crystal, in r²SCAN+D4."], "by_quantity": ["bulk modulus: r²SCAN+D4, Hill's mean"], "in_general": "The cell is strained slightly along each independent direction, its atoms are relaxed, and the elastic constants are read from the stresses, in the ground state's own method and magnetic order. The moduli are Hill's means for a dense polycrystal at 0 K. They say how a perfect crystal gives at first, and nothing of when it yields or breaks. Our DFT code, VASP or ABINIT gives the forces and stresses, and our own scripts fit the constants to them. Outside our DFT code they also relax the atoms, and they correct VASP's stress for its cutoff."}, "notes": ["Our DFT code strained the relaxed crystal, in r²SCAN+D4."], "values": {"bulk_modulus_in_GPa": 327, "shear_modulus_in_GPa": 245, "Young's_modulus_in_GPa": 589}, "structure": {"cell": {"a": 2.921, "c": 10.764}, "sites": [["Re", "2c", "1/3", "2/3", 0.25], ["B", "4f", "1/3", "2/3", 0.0418], ["B", "4f", "1/3", "2/3", 0.6155]], "relaxed_in": "r²SCAN+D4", "starting_structure": "a guess, made by putting its elements into the structure of WB4 from the Open Quantum Materials Database"}, "notes_on_the_results": {"notes": ["Elastic constants in GPa (atoms relaxed under strains of about 2%, x along a and y in the plane of a and b): C₁₁ = 610, C₁₂ = 126, C₁₃ = 121, C₃₃ = 1074, C₄₄ = 195.", "A polycrystal, by Hill's mean: bulk modulus 327 GPa, shear modulus 245 GPa, Young's modulus 589 GPa, Poisson's ratio 0.20.", "A scan of these strained cells with the program dftd4 found no sharp step in D4."]}, "run_times": {"this_calculation": ["Our DFT code, r²SCAN+D4 relaxation in a fixed cell for the elastic constants, 5 runs (10 atoms, 3,703 k-points): from 12 s (4 steps) to 93 s (5 steps) on 16 vCPUs (Intel Xeon), summing to 3.8 min.", "dftd4, D4 dispersion coefficients under strain (10 atoms): 2 s on 4 vCPUs (Intel Xeon).", "Together these used 61 vCPU-minutes."]}}